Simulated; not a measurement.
{"material": "amorphous SiO₂/largely crystalline HfO₂ with an oxide layer of 75% In and 25% Ta", "family": "dipole layers between amorphous silica and largely crystalline hafnia", "design": {"dopant": "Ta", "codopant": "In", "share": 75}, "added_cations_1e14_per_cm2": {"In": 5.44, "Ta": 1.81}, "method": "Learned potentials made this structure. NEP89 quenched the two films, and PET-MAD relaxed them, and then, with every mass set to 25 u, melted the middle of the stack at 5000 K, held it at 3200 K for 4.5 ps, cooled it to 1400 K in 9 ps and then to 100 K, and relaxed it. r²SCAN at 500 eV (PAW, Γ point, dipole correction) then relaxed it for up to 12 steps, towards 0.12 eV/Å. Atoms tagged 0 stayed where the potentials put them, and those tagged 2 moved as one body. The undoped stacks' and crystalline oxides' values were calculated beforehand in the DFT code, with the same PAW files. A threshold shift is the vacuum step of a blank, which is the same stack with a layer of HfO₂, less this stack's.", "check_against_measurements": "This method missed its check: for six elements, differences between mean shifts were 0.32 V off, where 0.25 was allowed and predicting no change gives 0.44. That supports a large change's direction, and not its size. The other quantities are unchecked. No measured shift was compared for In.", "limits": "There is no silicon channel, gate metal or fixed charge, and the layer was put at the interface by hand. The potentials have no explicit long-range electrostatics. PET-MAD's energies favour large dipoles more than r²SCAN's do, so it probably exaggerates differences between layers. The slab's free faces can set its gap. The melt's height is fixed by an assumed volume for each oxide, which the added thickness mostly repeats.", "note": "This is one small glass. Its step scatters from glass to glass by 0.6 to 1.2 V, depending on the layer, so only the mean of many is a prediction. A state's shares are as the DFT code divides it among the atoms, and another division would give other shares.", "zero_of_the_shifts": "The blank only adds HfO₂ to HfO₂, which should shift nothing, yet its vacuum step lies 0.26 ± 0.05 V from that of the stack with no layer, for an unknown cause. So the zero of these shifts is unsure by about that much, and those from the blank were mostly more negative than the measured ones. This layer's mean shift is negative from the blank and positive from the stack with no layer, so the calculation doesn't show which way it moves a threshold.", "threshold_shift_of_all_cells_V": {"mean": -0.159, "standard_error": 0.066, "cells": 127, "mean_from_the_stack_with_no_layer": 0.106}, "r2SCAN": {"vacuum_step_hafnia_less_silica_eV": -0.594, "slab_gap_eV": 2.478, "highest_filled_state_shares": {"O": 0.95, "Si": 0.0, "Hf": 0.05, "Ta": 0.0, "In": 0.0}, "lowest_empty_state_shares": {"O": 0.53, "Si": 0.02, "Hf": 0.06, "Ta": 0.04, "In": 0.35}, "threshold_shift_V": -0.18, "largest_force_left_eV_per_angstrom": 0.083, "dopants": {"In": {"effective_coordination_number": 4.41, "oxygen_bond_angstrom": 2.116, "share_of_its_oxygens_on_Si": 0.43, "share_of_its_oxygens_on_Hf": 0.57}, "Ta": {"effective_coordination_number": 5.47, "oxygen_bond_angstrom": 1.961, "share_of_its_oxygens_on_Si": 0.4, "share_of_its_oxygens_on_Hf": 0.4}}, "Si_O_Si_bridges": 41, "oxygens_on_one_Si": 14, "O_O_bonds": 0}, "structure_from_the_learned_potentials": {"cell_angstrom": [10.5, 10.5, 29.0], "elements": "O O O O O O Si O O O O Si O Si O O O O O O Si Si O O O Si O O Si Si O O Si O O O Si Si O O O Si O Si O Si O O O O O Si Si Si O O Si Si O Si O Si O Si O O O Si O O O Si O O O Hf O O O Hf Hf Hf O O O Hf Hf O O O O O O O O O O O Hf O O Hf O Hf O Hf O O Hf Hf O O Hf O O Hf Hf Hf O O O O O Hf Hf Hf O O O O O O Hf O O O Hf Hf O O Hf Hf O O Ta O O O O O In In O In O In Ta O O In O O In O O O", "tags": "1000110101101101010001000110101111010011010010111001100011011011001000101211222212112122121222211111122121122121211221122221211112122112111222121111111111111111111111", "positions_angstrom": [[1.678, 7.32, 12.493], [0.661, 9.747, 8.108], [6.392, 0.08, 5.843], [7.056, 6.276, 7.733], [9.843, 1.41, 11.753], [6.736, 4.42, 9.812], [3.548, 4.322, 8.355], [9.347, 0.2, 14.067], [1.014, 5.761, 5.485], [2.558, 7.849, 7.912], [6.275, 10.412, 13.339], [2.032, 4.522, 5.784], [9.978, 2.84, 15.894], [6.718, 9.626, 9.891], [0.21, 8.219, 5.99], [8.833, 2.144, 9.396], [8.786, 9.761, 6.833], [3.641, 5.691, 9.261], [6.623, 9.384, 8.258], [3.448, 2.837, 9.002], [7.683, 5.137, 8.664], [5.104, 10.37, 12.24], [4.848, 4.446, 7.386], [6.923, 8.059, 5.908], [3.56, 4.6, 5.132], [10.287, 6.507, 9.487], [5.574, 4.033, 12.334], [0.083, 6.417, 7.897], [2.166, 9.286, 8.719], [8.781, 2.547, 7.858], [6.611, 8.149, 10.609], [5.148, 7.991, 15.717], [0.352, 8.057, 11.948], [2.435, 8.401, 10.126], [0.452, 0.403, 5.73], [1.276, 1.257, 13.682], [10.4, 6.648, 6.287], [6.131, 1.59, 6.411], [1.285, 5.985, 9.904], [4.618, 8.718, 12.392], [1.228, 3.154, 5.335], [2.529, 6.895, 9.324], [7.602, 1.926, 6.97], [0.953, 1.858, 6.296], [10.261, 7.86, 10.413], [5.069, 4.354, 5.779], [8.853, 5.798, 9.646], [5.526, 10.456, 10.644], [7.443, 2.462, 11.504], [2.431, 1.623, 6.906], [10.278, 2.245, 7.35], [10.476, 0.498, 12.962], [8.524, 1.45, 10.807], [3.51, 1.493, 8.098], [5.62, 2.829, 5.459], [5.017, 1.381, 7.564], [5.792, 7.63, 11.902], [6.934, 4.005, 11.406], [8.871, 6.285, 5.8], [4.36, 5.136, 12.502], [0.49, 9.637, 12.259], [7.275, 6.494, 6.142], [6.793, 7.482, 13.196], [9.575, 7.36, 16.732], [2.263, 4.556, 7.396], [8.531, 4.134, 7.726], [8.039, 10.442, 10.398], [10.399, 9.663, 6.663], [6.222, 5.468, 5.387], [3.064, 0.186, 8.907], [8.583, 7.545, 15.386], [7.186, 9.444, 6.722], [5.962, 1.754, 17.948], [3.992, 10.242, 23.855], [2.651, 9.243, 15.276], [9.328, 7.897, 19.657], [9.229, 2.595, 21.854], [7.489, 7.802, 23.81], [7.495, 10.244, 23.858], [5.74, 3.843, 23.438], [5.729, 2.538, 19.824], [7.491, 1.184, 22.333], [0.764, 1.418, 20.056], [7.102, 3.928, 19.872], [3.99, 2.549, 23.805], [0.53, 0.162, 18.449], [3.995, 6.429, 22.332], [9.242, 0.065, 22.044], [8.622, 6.787, 17.976], [3.989, 4.992, 23.863], [1.99, 1.717, 17.717], [2.235, 2.589, 21.853], [0.495, 4.989, 23.868], [9.237, 7.843, 21.852], [5.744, 0.066, 22.041], [5.626, 6.333, 18.277], [7.01, 5.281, 14.719], [3.923, 6.914, 20.182], [2.383, 2.509, 19.6], [4.092, 0.432, 16.507], [0.532, 6.709, 20.069], [5.744, 9.094, 23.43], [5.738, 2.592, 21.85], [3.85, 9.019, 17.082], [7.49, 4.994, 23.867], [9.104, 0.942, 15.91], [3.022, 4.3, 12.194], [0.485, 2.547, 23.808], [9.239, 3.844, 23.442], [7.18, 0.133, 18.415], [5.743, 5.313, 22.048], [3.35, 2.457, 15.011], [7.492, 6.432, 22.338], [1.814, 4.342, 18.598], [3.95, 1.381, 20.196], [2.246, 9.091, 23.43], [0.496, 6.426, 22.335], [2.267, 0.816, 15.7], [3.968, 4.618, 16.689], [2.251, 7.838, 21.846], [7.484, 2.55, 23.81], [3.999, 7.8, 23.803], [9.243, 5.317, 22.055], [2.024, 8.033, 19.728], [3.992, 1.18, 22.33], [3.595, 5.439, 18.471], [0.466, 0.232, 16.318], [7.161, 1.122, 20.171], [0.338, 9.263, 19.98], [0.5, 7.797, 23.802], [9.077, 0.802, 18.039], [2.243, 5.311, 22.045], [9.243, 9.095, 23.435], [8.889, 4.294, 17.502], [10.066, 8.624, 17.679], [0.493, 10.238, 23.861], [5.882, 7.79, 19.741], [7.375, 5.212, 18.527], [6.511, 4.252, 16.856], [2.24, 0.063, 22.042], [0.491, 1.179, 22.335], [2.241, 3.842, 23.438], [7.497, 10.18, 16.36], [5.744, 7.841, 21.846], [8.182, 3.93, 15.72], [2.87, 7.261, 17.896], [7.496, 2.27, 15.331], [9.404, 4.883, 14.47], [7.623, 9.02, 19.573], [7.521, 6.591, 20.201], [4.91, 2.575, 16.405], [3.081, 7.913, 13.783], [7.925, 5.098, 12.114], [2.91, 2.452, 12.958], [4.913, 6.334, 11.523], [0.454, 4.356, 17.079], [8.418, 6.203, 13.59], [9.634, 7.378, 12.814], [2.38, 9.628, 18.459], [6.852, 9.032, 14.798], [5.357, 9.252, 18.455], [0.268, 6.317, 16.439], [5.324, 5.902, 15.752], [3.819, 0.752, 12.463], [4.137, 3.871, 19.583], [4.142, 5.982, 13.921]]}, "structure_after_r2SCAN": {"cell_angstrom": [10.5, 10.5, 29.0], "elements": "O O O O O O Si O O O O Si O Si O O O O O O Si Si O O O Si O O Si Si O O Si O O O Si Si O O O Si O Si O Si O O O O O Si Si Si O O Si Si O Si O Si O Si O O O Si O O O Si O O O Hf O O O Hf Hf Hf O O O Hf Hf O O O O O O O O O O O Hf O O Hf O Hf O Hf O O Hf Hf O O Hf O O Hf Hf Hf O O O O O Hf Hf Hf O O O O O O Hf O O O Hf Hf O O Hf Hf O O Ta O O O O O In In O In O In Ta O O In O O In O O O", "tags": "1000110101101101010001000110101111010011010010111001100011011011001000101211222212112122121222211111122121122121211221122221211112122112111222121111111111111111111111", "positions_angstrom": [[1.481, 7.272, 12.478], [0.661, 9.747, 8.108], [6.392, 0.08, 5.843], [7.056, 6.276, 7.733], [9.674, 1.401, 11.68], [6.647, 4.403, 9.708], [3.548, 4.322, 8.355], [8.949, 0.105, 13.863], [1.014, 5.761, 5.485], [2.557, 7.867, 7.893], [5.809, 10.452, 13.25], [2.032, 4.522, 5.784], [9.509, 2.682, 15.702], [6.576, 9.603, 9.873], [0.21, 8.219, 5.99], [8.753, 2.096, 9.369], [8.786, 9.761, 6.833], [3.618, 5.711, 9.217], [6.623, 9.384, 8.258], [3.448, 2.837, 9.002], [7.683, 5.137, 8.664], [4.74, 10.337, 12.058], [4.848, 4.446, 7.386], [6.923, 8.059, 5.908], [3.56, 4.6, 5.132], [10.271, 6.476, 9.478], [5.305, 3.932, 12.134], [0.083, 6.417, 7.897], [2.16, 9.293, 8.718], [8.781, 2.547, 7.858], [6.408, 8.109, 10.528], [4.542, 7.898, 15.397], [0.163, 7.998, 11.926], [2.396, 8.396, 10.114], [0.452, 0.403, 5.73], [0.923, 1.211, 13.612], [10.4, 6.648, 6.287], [6.131, 1.59, 6.411], [1.272, 5.979, 9.895], [4.343, 8.667, 12.223], [1.228, 3.154, 5.335], [2.497, 6.905, 9.296], [7.602, 1.926, 6.97], [0.953, 1.858, 6.296], [10.186, 7.844, 10.352], [5.069, 4.354, 5.779], [8.854, 5.736, 9.662], [5.327, 10.423, 10.52], [7.272, 2.458, 11.427], [2.431, 1.623, 6.906], [10.278, 2.245, 7.35], [10.174, 0.42, 12.875], [8.351, 1.439, 10.766], [3.51, 1.493, 8.098], [5.62, 2.829, 5.459], [5.017, 1.381, 7.564], [5.528, 7.583, 11.774], [6.716, 3.98, 11.304], [8.871, 6.285, 5.8], [4.086, 5.026, 12.322], [0.254, 9.578, 12.214], [7.275, 6.494, 6.142], [6.502, 7.467, 13.085], [9.164, 7.218, 16.579], [2.263, 4.556, 7.396], [8.531, 4.134, 7.726], [7.861, 10.422, 10.438], [10.399, 9.663, 6.663], [6.222, 5.468, 5.387], [3.064, 0.186, 8.907], [8.242, 7.469, 15.213], [7.186, 9.444, 6.722], [5.497, 1.63, 17.734], [3.428, 10.088, 23.62], [2.169, 9.229, 15.132], [8.792, 7.775, 19.461], [8.664, 2.441, 21.618], [6.924, 7.648, 23.574], [6.93, 10.09, 23.623], [5.175, 3.689, 23.202], [5.184, 2.408, 19.598], [6.927, 1.03, 22.098], [0.214, 1.303, 19.847], [6.566, 3.787, 19.634], [3.425, 2.395, 23.57], [-0.008, 0.044, 18.267], [3.43, 6.275, 22.097], [8.677, -0.089, 21.809], [8.129, 6.663, 17.76], [3.424, 4.838, 23.628], [1.408, 1.675, 17.515], [1.67, 2.435, 21.617], [-0.07, 4.835, 23.632], [8.672, 7.689, 21.617], [5.179, -0.088, 21.805], [5.128, 6.207, 17.999], [6.675, 5.288, 14.624], [3.388, 6.762, 19.944], [1.84, 2.413, 19.42], [3.563, 0.389, 16.428], [-0.022, 6.57, 19.846], [5.18, 8.94, 23.195], [5.173, 2.438, 21.614], [3.28, 8.957, 16.927], [6.925, 4.84, 23.632], [8.624, 0.794, 15.711], [2.764, 4.192, 11.938], [-0.08, 2.393, 23.573], [8.674, 3.69, 23.207], [6.658, -0.008, 18.219], [5.179, 5.159, 21.813], [2.98, 2.341, 14.788], [6.927, 6.278, 22.102], [1.278, 4.264, 18.443], [3.397, 1.256, 19.954], [1.681, 8.937, 23.195], [-0.069, 6.272, 22.1], [1.777, 0.775, 15.565], [3.463, 4.51, 16.489], [1.686, 7.684, 21.61], [6.92, 2.397, 23.575], [3.434, 7.646, 23.568], [8.678, 5.163, 21.82], [1.462, 7.892, 19.509], [3.427, 1.026, 22.095], [3.049, 5.315, 18.247], [-0.029, 0.097, 16.138], [6.599, 0.97, 19.958], [-0.203, 9.139, 19.801], [-0.065, 7.643, 23.567], [8.553, 0.657, 17.836], [1.678, 5.157, 21.81], [8.678, 8.942, 23.2], [8.4, 4.149, 17.303], [9.634, 8.481, 17.518], [-0.072, 10.084, 23.626], [5.348, 7.644, 19.504], [6.878, 5.071, 18.309], [6.022, 4.098, 16.622], [1.675, -0.091, 21.806], [-0.074, 1.025, 22.1], [1.676, 3.689, 23.203], [7.02, 10.024, 16.167], [5.18, 7.688, 21.61], [7.734, 3.792, 15.512], [2.352, 7.168, 17.687], [7.041, 2.141, 15.109], [9.036, 4.756, 14.324], [7.085, 8.875, 19.368], [6.962, 6.441, 19.959], [4.472, 2.478, 16.197], [2.908, 7.844, 13.754], [7.609, 5.122, 12.028], [2.544, 2.372, 12.768], [4.688, 6.268, 11.423], [-0.02, 4.173, 16.874], [8.147, 6.186, 13.528], [9.414, 7.288, 12.712], [1.856, 9.539, 18.294], [6.331, 8.971, 14.606], [4.87, 9.103, 18.194], [-0.16, 6.155, 16.316], [4.893, 5.782, 15.614], [3.416, 0.69, 12.131], [3.613, 3.751, 19.356], [3.831, 5.795, 13.756]]}, "run_times": ["melt and quench of 2 cells with the learned potential PET-MAD, 64 runs (166 atoms): 2,047 to 6,101 s each on 4 vCPUs (AMD EPYC, Intel Xeon).", "r²SCAN relaxation, 128 runs (166 atoms): 127 to 1,337 s each on 16 vCPUs (AMD EPYC, Intel Xeon).", "HSE06 single point, 4 runs (166 atoms): 655 to 1,292 s each on 16 vCPUs (AMD EPYC, Intel Xeon)."]}